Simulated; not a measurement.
{"subject": "Diffusion of one Ir adatom at a close-packed step of Ag(100)", "series": ["Adatoms at a close-packed step of Ag(100), in which the adatom changes", "Ir adatoms at a close-packed step of metals' fcc (100) faces, in which the substrate's metal changes"], "substrate": "The cell has Ag₈₀ and one adatom, in 11.53 × 13.21 Å at 84°, and is 24.0 Å high. It was cut from the fcc crystal (a = 4.077 Å in r²SCAN+rVV10), with close-packed rows along x, and its lowest 40 atoms are held. The slab is the vicinal (9 1 1) face, whose straight steps have no kinks and lie only four or five rows apart. The clean slab was relaxed in each semilocal method, also from one random shake, which found nothing lower by over 0.02 eV. No other reconstruction was tried, whatever the real face does.", "method": {"r²SCAN+rVV10": "Plane-wave PAW in the DFT code, with a cutoff of 570 eV (the middle of a smooth one), 3 × 3 k-points centred on Γ, Gaussian smearing of 0.15 eV extrapolated to zero, and a dipole correction. Spin is collinear, with a free moment. Each site and saddle is converged to 0.03 eV/Å on DFT's own forces, and each saddle's DFT curvature along its path is negative or nearly zero, unless a doubt says otherwise. Forces had an SCF tolerance of 1e-6 eV an atom, which is looser than the default. Each energy had the default, and the program's search for lower electronic states.", "PBEsol": "Converged in the same way at its own lattice constant (-0.6%), with a cutoff of 420 eV. Its points began at r²SCAN+rVV10's, and it had no search of its own for other sites or paths.", "RPBE": "Converged in the same way at its own lattice constant (+3.3%), with a cutoff of 420 eV. Its points began at r²SCAN+rVV10's, and it had no search of its own for other sites or paths.", "search": "The learned potential PET-MAD-S v1.6.0 and then PET-OMat-S v1.0.0, corrected to this case's 30 r²SCAN+rVV10 points, proposed the structures. From 19 unlike places it found 4 sites and traced 6 paths between sites, and 1 exchange with one surface atom, of which DFT followed the lowest if it came within about 0.6 eV of the hops. Every energy here is DFT's, but which sites a saddle joins, and the stability of each point in other directions, rest on that corrected potential.", "left_out": "The energies have no zero-point or thermal part, and no spin–orbit coupling. The cell is neutral, and the surface has no defects but those named."}, "known_errors": ["Against 5 measured barriers along steps, r²SCAN+rVV10's median error is 35% (0.27 eV), and against 10 measured Ehrlich–Schwoebel barriers it is 0.15 eV (120% of their mean size), with 0.68 eV the worst. PBEsol's are 39% and 136%, and RPBE's 30% and 98%. Always guessing the median measured value would err by 18% and 0.05 eV (44%), so both miss our marks. It was noticed afterwards that one measured descent probably counts from a trap at the step's brink. Counted so, r²SCAN+rVV10's median error falls to 0.10 eV (85%), which still misses. Real steps have kinks, at which descent can be easier. On flat faces, mostly of metals, r²SCAN+rVV10's barriers have a median error of 26% against 87 measurements, which misses our mark of 20%.", "Against 26 measured adsorption energies of metal atoms, nearly all on metals, r²SCAN+rVV10's median error is 26% (0.53 eV; always guessing the measured median gives 15%), and it binds too strongly in 21. That misses our mark of 10%.", "A harder search from other starts, begun on another potential, was made for 7 random cases of this sort (1 slower one had not ended, and may do worse). It changed none of 27 barriers by over 0.03 eV, and 1 more had a value in only one of the searches. Rearranged structures are only met by chance, and it met one over 0.1 eV below the usual search's lowest in none of those cases.", "In 4 random cases at steps, one more layer with a finer k-mesh and more vacuum changed barriers by a mean of 0.02 eV (4% of their mean size) and at most 0.05 eV, and adsorption energies by a mean of 0.01 eV (1% or less of their mean size) and at most 0.01 eV. It changed one case's Ehrlich–Schwoebel barriers by more, from +0.09 to -0.06 eV by a hop, and from -0.07 to -0.16 by exchange. Wider terraces weren't tried. "], "meanings": "An adsorption energy is from the clean slab and the free atom, and is negative where the atom binds. The terrace's hop runs along the step, between the first and second rows behind the edge's own. A barrier for descending counts from the lowest site at the brink, or from the terrace's if the brink has none. An Ehrlich–Schwoebel barrier is the descent's saddle less that of the terrace's hop. In an exchange the adatom takes the place of an atom of the edge, and pushes it out to the step's foot. Exchange on the terrace and along the foot isn't covered, though on some (100) faces it is the terrace's easier move.", "doubts": ["Some of these results are doubtful; see the notes after them."], "energies_eV": {"barrier for hopping on the terrace": {"r²SCAN+rVV10": 1.035, "PBEsol": 1.308, "RPBE": 1.082}, "barrier for hopping along the step's foot": {"r²SCAN+rVV10": 0.622, "PBEsol": 0.725, "RPBE": 0.615}, "barrier for descending by a hop": {"r²SCAN+rVV10": 1.365, "PBEsol": 1.768, "RPBE": 1.247}, "Ehrlich–Schwoebel barrier, by a hop": {"r²SCAN+rVV10": 0.365, "PBEsol": 0.487, "RPBE": 0.197}, "barrier for descending by exchange": {"r²SCAN+rVV10": 0.262, "PBEsol": 0.335, "RPBE": 0.229}, "Ehrlich–Schwoebel barrier, by exchange": {"r²SCAN+rVV10": -0.739, "PBEsol": -0.947, "RPBE": -0.822}, "energy at the step's foot, from the terrace": {"r²SCAN+rVV10": -0.503, "PBEsol": -0.513, "RPBE": -0.346}, "adsorption energy at the step's foot": {"r²SCAN+rVV10": -4.437, "PBEsol": -5.222, "RPBE": -3.598}, "adsorption energy in the rearranged structure": {"r²SCAN+rVV10": -5.152}}, "agreement_between_methods": ["The barrier for hopping along the step's foot spans 0.110 eV among these 3 methods, or 17% of their mean size.", "The adsorption energy at the step's foot spans 1.624 eV among these 3 methods, or 37% of their mean size.", "Of descent by a hop and descent by exchange, descent by exchange is lower in r²SCAN+rVV10, PBEsol and RPBE.", "They agree on the sign of each energy that more than one of them gives."], "rates_per_second": {"about": "At 25, 100, 250 and 400 °C, for crossing one copy of that saddle from the site that its barrier counts from, by transition-state theory with no tunnelling or recrossing. Every method takes r²SCAN+rVV10's prefactors, which treat the adatom alone, on a held slab, as a quantum harmonic oscillator. The prefactors haven't been checked against measurements, and an error of 0.1 eV in a barrier changes a rate 49-fold at 25 °C and 5.6-fold at 400 °C.", "hopping on the terrace": {"prefactor": "3.5e12, 3.5e12, 3.5e12, 3.5e12 (from vibrations of 2.9, 3.0 and 3.1 THz at the site, and 2.5 and 3.2 THz across the saddle)", "r²SCAN+rVV10": "1.1e-5, 3.7e-2, 3.7e2, 6.2e4", "PBEsol": "2.7e-10, 7.5e-6, 8.7e-1, 5.6e2", "RPBE": "1.8e-6, 8.5e-3, 1.3e2, 2.7e4", "fastest_over_slowest": "4.1e4, 4.9e3, 4.3e2, 1.1e2"}, "hopping along the step's foot": {"prefactor": "3.1e12, 3.1e12, 3.0e12, 3.0e12 (from vibrations of 2.9, 3.0 and 3.3 THz at the site, and 2.7 and 3.4 THz across the saddle)", "r²SCAN+rVV10": "9.4e1, 1.2e4, 3.1e6, 6.7e7", "PBEsol": "1.7e0, 4.9e2, 3.2e5, 1.1e7", "RPBE": "1.2e2, 1.5e4, 3.6e6, 7.6e7", "fastest_over_slowest": "72, 31, 11, 6.7"}, "descending by a hop": {"prefactor": "4.4e12, 4.3e12, 4.3e12, 4.3e12 (from vibrations of 3.0, 3.0 and 3.2 THz at the site, and 2.2 and 3.1 THz across the saddle)", "r²SCAN+rVV10": "3.7e-11, 1.6e-6, 3.1e-1, 2.6e2", "PBEsol": "5.7e-18, 5.7e-12, 4.0e-5, 2.5e-1", "RPBE": "3.6e-9, 6.2e-5, 4.2e0, 2.0e3", "fastest_over_slowest": "6.4e8, 1.1e7, 1.0e5, 8.0e3"}, "descending by exchange": {"prefactor": "3.5e12, 3.5e12, 3.5e12, 3.5e12 (assumed to be that for hopping on the terrace, so these rates may be tenfold off or more)", "r²SCAN+rVV10": "1.3e8, 1.0e9, 1.0e10, 3.8e10", "PBEsol": "7.6e6, 1.0e8, 2.1e9, 1.1e10", "RPBE": "4.7e8, 2.8e9, 2.2e10, 6.7e10", "fastest_over_slowest": "62, 27, 10, 6.2"}}, "sites_and_saddles_in_r²SCAN+rVV10": {"terrace site": {"nearest_neighbours_A": "4 Ag at 2.62", "distance_beyond_the_edge's_row_A": -4.26, "height_over_the_edge's_row_A": 1.6, "most_displaced_atom_of_the_slab": "Ag, by 0.13 Å", "adatom's_Bader_charge_e": -0.36, "adatom's_Hirshfeld_moment_muB": 1.12, "cell's_moment_muB": 1.12, "change_in_the_work_function_eV": 0.12, "atoms_around_the_adatom_A": "Ir 0.00 0.00 0.00; Ag -1.52 -1.26 -1.72; Ag 1.52 -1.26 -1.71; Ag -1.52 1.72 -1.26; Ag 1.52 1.72 -1.27; Ag 0.00 0.55 -3.45"}, "saddle on the terrace": {"energy_over_the_terrace_site_eV": 1.035, "nearest_neighbours_A": "2 Ag at 2.58", "distance_beyond_the_edge's_row_A": -4.24, "height_over_the_edge's_row_A": 2.04, "most_displaced_atom_of_the_slab": "Ag, by 0.18 Å", "adatom's_Bader_charge_e": -0.26, "adatom's_Hirshfeld_moment_muB": 1.89, "cell's_moment_muB": 1.72, "change_in_the_work_function_eV": 0.1, "adatom's_rough_share_of_the_motion_along_the_path": 0.9, "atoms_around_the_adatom_A": "Ir 0.00 0.00 0.00; Ag 0.00 -1.26 -2.25; Ag 0.00 1.85 -1.80; Ag -2.85 1.67 -1.69; Ag 2.85 1.67 -1.69; Ag -2.85 -1.13 -2.12; Ag 2.85 -1.14 -2.12"}, "site at the brink": {"energy_over_the_terrace_site_eV": 0.035, "nearest_neighbours_A": "1 Ag at 2.61, 3 Ag at 2.62", "distance_beyond_the_edge's_row_A": -1.37, "height_over_the_edge's_row_A": 1.53, "most_displaced_atom_of_the_slab": "Ag, by 0.15 Å", "adatom's_Bader_charge_e": -0.36, "adatom's_Hirshfeld_moment_muB": 1.03, "cell's_moment_muB": 0.92, "change_in_the_work_function_eV": 0.17, "atoms_around_the_adatom_A": "Ir 0.00 0.00 0.00; Ag -1.52 -1.32 -1.67; Ag 1.54 -1.31 -1.66; Ag 1.53 1.70 -1.28; Ag -1.52 1.71 -1.28; Ag 0.01 0.51 -3.37"}, "saddle of the descent by a hop": {"energy_over_the_terrace_site_eV": 1.4, "nearest_neighbours_A": "2 Ag at 2.60", "distance_beyond_the_edge's_row_A": 0.69, "height_over_the_edge's_row_A": 2.01, "most_displaced_atom_of_the_slab": "Ag, by 0.09 Å", "adatom's_Bader_charge_e": -0.22, "adatom's_Hirshfeld_moment_muB": 2.02, "cell's_moment_muB": 2.09, "change_in_the_work_function_eV": 0.14, "adatom's_rough_share_of_the_motion_along_the_path": 0.98, "atoms_around_the_adatom_A": "Ir 0.00 0.00 0.00; Ag -1.53 -0.38 -2.07; Ag 1.53 -0.38 -2.08; Ag 0.00 1.45 -3.70; Ag 1.44 -3.20 -2.47; Ag -1.45 -3.20 -2.47"}, "saddle of the descent by exchange": {"energy_over_the_terrace_site_eV": 0.296, "nearest_neighbours_A": "1 Ag at 2.57, 1 Ag at 2.58, 1 Ag at 2.62, 1 Ag at 2.71, 1 Ag at 2.81", "distance_beyond_the_edge's_row_A": -1.11, "height_over_the_edge's_row_A": 0.98, "most_displaced_atom_of_the_slab": "Ag, by 1.10 Å, with its neighbours 1 Ir at 2.58, 1 Ag at 2.66, 1 Ag at 2.75, 1 Ag at 2.84 Å", "adatom's_Bader_charge_e": -0.36, "adatom's_Hirshfeld_moment_muB": 1.06, "cell's_moment_muB": 1.09, "change_in_the_work_function_eV": 0.16, "adatom's_rough_share_of_the_motion_along_the_path": 0.45, "atoms_around_the_adatom_A": "Ir 0.00 0.00 0.00; Ag -1.22 -1.94 -1.16; Ag -1.18 2.26 -0.41; Ag 2.08 1.39 -0.76; Ag 1.88 -1.60 -1.12; Ag 0.39 0.18 -2.77; Ag -2.39 0.18 -2.85; Ag 0.47 3.05 -2.46; Ag -3.83 1.32 -0.78"}, "site at the step's foot": {"energy_over_the_terrace_site_eV": -0.503, "nearest_neighbours_A": "2 Ag at 2.62, 2 Ag at 2.67, 1 Ag at 2.74", "distance_beyond_the_edge's_row_A": 2.84, "height_over_the_edge's_row_A": -0.34, "most_displaced_atom_of_the_slab": "Ag, by 0.15 Å", "adatom's_Bader_charge_e": -0.4, "adatom's_Hirshfeld_moment_muB": 0.67, "cell's_moment_muB": 0.65, "change_in_the_work_function_eV": 0.13, "atoms_around_the_adatom_A": "Ir 0.00 0.00 0.00; Ag 1.54 -1.06 -1.84; Ag -1.54 -1.06 -1.84; Ag -1.49 1.81 -1.28; Ag 1.48 1.82 -1.28; Ag 0.00 -2.74 -0.09; Ag 0.00 0.68 -3.55; Ag 2.88 -2.84 -0.09; Ag -2.88 -2.84 -0.09"}, "saddle along the step's foot": {"energy_over_the_terrace_site_eV": 0.118, "nearest_neighbours_A": "1 Ag at 2.56, 1 Ag at 2.72, 2 Ag at 2.74", "distance_beyond_the_edge's_row_A": 2.46, "height_over_the_edge's_row_A": 0.13, "most_displaced_atom_of_the_slab": "Ag, by 0.34 Å", "adatom's_Bader_charge_e": -0.34, "adatom's_Hirshfeld_moment_muB": 1.3, "cell's_moment_muB": 1.2, "change_in_the_work_function_eV": 0.12, "adatom's_rough_share_of_the_motion_along_the_path": 0.68, "atoms_around_the_adatom_A": "Ir 0.00 0.00 0.00; Ag 0.00 -0.66 -2.47; Ag 0.00 2.17 -1.65; Ag 1.43 -2.29 -0.46; Ag -1.43 -2.30 -0.46; Ag 2.86 -0.52 -2.10; Ag -2.87 -0.53 -2.10; Ag -2.87 2.27 -1.72; Ag 2.87 2.28 -1.72"}, "rearranged structure": {"energy_over_the_terrace_site_eV": -1.218, "nearest_neighbours_A": "2 Ag at 2.70, 2 Ag at 2.74, 1 Ag at 2.75, 1 Ag at 2.76, 2 Ag at 2.79", "distance_beyond_the_edge's_row_A": 0.04, "height_over_the_edge's_row_A": -0.25, "most_displaced_atom_of_the_slab": "Ag, by 2.77 Å, with its neighbours 1 Ag at 2.74, 1 Ir at 2.75, 1 Ag at 2.75, 1 Ag at 2.86, 1 Ag at 2.87 Å", "adatom's_Bader_charge_e": -0.48, "adatom's_Hirshfeld_moment_muB": 0.0, "change_in_the_work_function_eV": 0.12, "atoms_around_the_adatom_A": "Ir 0.00 0.00 0.00; Ag -1.46 -1.14 -1.97; Ag 1.46 -1.14 -1.97; Ag -1.50 1.75 -1.48; Ag 1.50 1.76 -1.47; Ag 0.00 2.67 0.63; Ag 0.00 -2.76 -0.11; Ag 2.77 -0.06 0.28; Ag -2.78 -0.06 0.27; Ag 0.00 0.64 -3.70; Ag -2.88 -2.88 -0.14; Ag 2.88 -2.88 -0.14"}}, "clean_surface": {"work_function_eV": {"r²SCAN+rVV10": 4.22, "PBEsol": 4.33, "RPBE": 3.98}}, "free_atom": {"moment_muB": {"r²SCAN+rVV10": 3.0, "PBEsol": 3.0, "RPBE": 3.0}}, "notes_on_the_results": {"doubts": ["The search met a structure in which the atom has gone beneath the surface, or displaced or reacted with its atoms, and which is 0.71 eV lower in r²SCAN+rVV10. So any barriers are those of a metastable adatom. In r²SCAN+rVV10 that structure is the exchange's end."]}, "run_times": ["r²SCAN+rVV10 relaxation of a bulk metal in the DFT code (1 atoms): 8 s on 8 vCPUs (AMD EPYC).", "r²SCAN+rVV10 relaxation of a clean slab (80 atoms): 482 s on 16 vCPUs (AMD EPYC).", "search for sites and paths on the learned potential PET-MAD-S v1.6.0 (81 atoms): 484 s on 8 vCPUs (AMD EPYC).", "r²SCAN+rVV10 single points that steer the search in the DFT code, 7 runs (81 atoms): 33 to 50 s each on one H100.", "search for sites and paths on the learned potential PET-OMat-S v1.0.0, corrected to the DFT points so far, 2 runs (81 atoms): 295 to 317 s each on 8 vCPUs (AMD EPYC, Intel Xeon).", "r²SCAN+rVV10 points that settle a minimum, and its search for lower states, in the DFT code, 4 runs (81 atoms): 44 to 84 s each on one H100.", "r²SCAN+rVV10 points that settle a saddle, and its search for lower states, in the DFT code, 4 runs (81 atoms): 82 to 148 s each on one H100.", "r²SCAN+rVV10 single point of a clean slab, with the search for lower states, in the DFT code (80 atoms): 38 s on one H100.", "r²SCAN+rVV10 states of a free atom in the DFT code (1 atoms): 242 s on 8 vCPUs (AMD EPYC).", "r²SCAN+rVV10 single points for the adatom's vibrations in the DFT code, 6 runs (81 atoms): 82 to 175 s each on one H100.", "PBEsol relaxation of a bulk metal in the DFT code (1 atoms): 8 s on 8 vCPUs (AMD EPYC).", "PBEsol relaxation of a clean slab, 2 runs (80 atoms): 33 to 220 s each on 16 vCPUs (AMD EPYC).", "PBEsol single point of a clean slab, with the search for lower states, in the DFT code (80 atoms): 230 s on 16 vCPUs (AMD EPYC).", "PBEsol states of a free atom in the DFT code (1 atoms): 30 s on 8 vCPUs (AMD EPYC).", "PBEsol points that settle a minimum, and its search for lower states, in the DFT code, 3 runs (81 atoms): 30 to 46 s each on one H100.", "PBEsol points that settle a saddle, and its search for lower states, in the DFT code, 4 runs (81 atoms): 41 to 49 s each on one H100.", "RPBE relaxation of a bulk metal in the DFT code (1 atoms): 8 s on 8 vCPUs (AMD EPYC).", "RPBE relaxation of a clean slab, 2 runs (80 atoms): 33 to 305 s each on 16 vCPUs (AMD EPYC).", "RPBE single point of a clean slab, with the search for lower states, in the DFT code (80 atoms): 247 s on 16 vCPUs (AMD EPYC).", "RPBE states of a free atom in the DFT code (1 atoms): 49 s on 8 vCPUs (AMD EPYC).", "RPBE points that settle a minimum, and its search for lower states, in the DFT code, 3 runs (81 atoms): 37 to 55 s each on one H100.", "RPBE points that settle a saddle, and its search for lower states, in the DFT code, 4 runs (81 atoms): 38 to 65 s each on one H100."]}